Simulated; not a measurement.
{"formula": "SrAlO(BO3)", "space_group": "Pccn", "property": "infrared spectrum", "method": {"name": "r²SCAN, from the harmonic vibrations at Γ and the Born charges", "program": "dft", "known_error": "In our tests of r²SCAN on 200 measured infrared and Raman lines of 41 crystals, half of the frequencies were within 1.6% and nine in ten within 7%, soft ones worst, but no intensity was compared with a measurement."}, "notes": ["By symmetry, the optical modes are 21Ag + 21B1g + 21B2g + 21B3g, seen in Raman spectra alone; 20B1u + 20B2u + 20B3u, seen in infrared spectra alone; and 21Au, seen in neither.", "Only a few kinds of bond are examined in naming a mode's motion, so it may also stretch others.", "The lines are at their harmonic, transverse frequencies. Stability away from Γ wasn't calculated. Intensities are areas, averaged over directions and for a mole of the formula as it's written. A relative one has the largest as 100, and is null where symmetry forbids the line. Brackets give the direction of the field that is absorbed. Only the main shares of the kinetic energy are given.", "The remaining notes are on the crystal's structure and ground state.", "The gap in r²SCAN is typically 20 to 30% too narrow, by our tests."], "caution": "The crystal's structure or ground state is in some doubt; see the notes after the results.", "structure": {"cell": {"a": 8.894, "b": 14.256, "c": 5.799}, "sites": [["Sr", "8e", 0.081, 0.1508, 0.2102], ["Al", "8e", 0.2091, 0.5712, 0.6282], ["B", "8e", 0.0977, 0.0873, 0.7136], ["O", "8e", 0.0262, 0.5384, 0.7188], ["O", "8e", 0.1164, 0.1801, 0.7629], ["O", "8e", 0.1965, 0.6244, 0.3571], ["O", "8e", 0.2093, 0.0429, 0.5856]], "relaxed_in": "r²SCAN", "starting_structure": "a calculated one from the Materials Project"}, "values": {"infrared_active_lines": 60, "strongest_line_cm-1": 1270, "its_intensity_km_per_mol": 958, "total_intensity_km_per_mol": 4782, "highest_polar_longitudinal_frequency_cm-1": 1411, "lines": [{"frequency_cm-1": 38, "symmetry": "Au", "relative_intensity": null, "raman_active": false, "kinetic_energy": "Sr 48%, O 32%, Al 16%"}, {"frequency_cm-1": 47, "symmetry": "B2u (∥ b)", "relative_intensity": 0, "raman_active": false, "kinetic_energy": "O 46%, Al 26%, Sr 22%"}, {"frequency_cm-1": 53, "symmetry": "Ag", "relative_intensity": null, "raman_active": true, "kinetic_energy": "Sr 77%, O 20%"}, {"frequency_cm-1": 76, "symmetry": "B2g", "relative_intensity": null, "raman_active": true, "kinetic_energy": "Sr 67%, O 25%"}, {"frequency_cm-1": 81, "symmetry": "B3g", "relative_intensity": null, "raman_active": true, "kinetic_energy": "Sr 58%, O 26%"}, {"frequency_cm-1": 86, "symmetry": "B3u (∥ a)", "relative_intensity": 0, "raman_active": false, "kinetic_energy": "Sr 92%"}, {"frequency_cm-1": 89, "symmetry": "B1u (∥ c)", "relative_intensity": 2, "raman_active": false, "kinetic_energy": "O 45%, Sr 31%, Al 24%"}, {"frequency_cm-1": 90, "symmetry": "Ag", "relative_intensity": null, "raman_active": true, "kinetic_energy": "Sr 50%, O 29%, Al 21%"}, {"frequency_cm-1": 94, "symmetry": "B3g", "relative_intensity": null, "raman_active": true, "kinetic_energy": "Sr 89%"}, {"frequency_cm-1": 95, "symmetry": "B2g", "relative_intensity": null, "raman_active": true, "kinetic_energy": "Sr 62%, O 29%"}, {"frequency_cm-1": 99, "symmetry": "B2g", "relative_intensity": null, "raman_active": true, "kinetic_energy": "Sr 83%"}, {"frequency_cm-1": 101, "symmetry": "B1g", "relative_intensity": null, "raman_active": true, "kinetic_energy": "Sr 85%"}, {"frequency_cm-1": 101, "symmetry": "B3g", "relative_intensity": null, "raman_active": true, "kinetic_energy": "Sr 37%, O 36%, Al 24%"}, {"frequency_cm-1": 105, "symmetry": "Au", "relative_intensity": null, "raman_active": false, "kinetic_energy": "Sr 90%"}, {"frequency_cm-1": 109, "symmetry": "B2u (∥ b)", "relative_intensity": 0, "raman_active": false, "kinetic_energy": "Sr 74%"}, {"frequency_cm-1": 110, "symmetry": "B3u (∥ a)", "relative_intensity": 2, "raman_active": false, "kinetic_energy": "Sr 57%, O 36%"}, {"frequency_cm-1": 112, "symmetry": "B1g", "relative_intensity": null, "raman_active": true, "kinetic_energy": "Sr 94%"}, {"frequency_cm-1": 118, "symmetry": "B2u (∥ b)", "relative_intensity": 2, "raman_active": false, "kinetic_energy": "Sr 74%, O 22%"}, {"frequency_cm-1": 122, "symmetry": "Ag", "relative_intensity": null, "raman_active": true, "kinetic_energy": "O 46%, Al 39%"}, {"frequency_cm-1": 122, "symmetry": "B1u (∥ c)", "relative_intensity": 6, "raman_active": false, "kinetic_energy": "Sr 48%, O 36%"}, {"frequency_cm-1": 124, "symmetry": "Au", "relative_intensity": null, "raman_active": false, "kinetic_energy": "Sr 92%"}, {"frequency_cm-1": 128, "symmetry": "B3g", "relative_intensity": null, "raman_active": true, "kinetic_energy": "O 71%, Al 16%"}, {"frequency_cm-1": 129, "symmetry": "B1g", "relative_intensity": null, "raman_active": true, "kinetic_energy": "Sr 88%"}, {"frequency_cm-1": 132, "symmetry": "B1u (∥ c)", "relative_intensity": 0, "raman_active": false, "kinetic_energy": "Sr 61%, O 34%"}, {"frequency_cm-1": 140, "symmetry": "B3g", "relative_intensity": null, "raman_active": true, "kinetic_energy": "Sr 52%, O 34%"}, {"frequency_cm-1": 141, "symmetry": "B3u (∥ a)", "relative_intensity": 1, "raman_active": false, "kinetic_energy": "O 73%, Sr 20%", "motion": "turns BO₃ groups"}, {"frequency_cm-1": 146, "symmetry": "Ag", "relative_intensity": null, "raman_active": true, "kinetic_energy": "Sr 59%, O 39%"}, {"frequency_cm-1": 160, "symmetry": "B2g", "relative_intensity": null, "raman_active": true, "kinetic_energy": "O 75%, Sr 19%"}, {"frequency_cm-1": 160, "symmetry": "B2u (∥ b)", "relative_intensity": 5, "raman_active": false, "kinetic_energy": "O 56%, Sr 35%"}, {"frequency_cm-1": 161, "symmetry": "Ag", "relative_intensity": null, "raman_active": true, "kinetic_energy": "Sr 51%, O 42%"}, {"frequency_cm-1": 163, "symmetry": "B3u (∥ a)", "relative_intensity": 0, "raman_active": false, "kinetic_energy": "O 70%, Sr 17%"}, {"frequency_cm-1": 165, "symmetry": "B1u (∥ c)", "relative_intensity": 3, "raman_active": false, "kinetic_energy": "O 55%, Sr 21%, Al 18%"}, {"frequency_cm-1": 166, "symmetry": "Ag", "relative_intensity": null, "raman_active": true, "kinetic_energy": "O 64%, Sr 18%"}, {"frequency_cm-1": 167, "symmetry": "Au", "relative_intensity": null, "raman_active": false, "kinetic_energy": "O 64%, Sr 22%"}, {"frequency_cm-1": 171, "symmetry": "B1g", "relative_intensity": null, "raman_active": true, "kinetic_energy": "O 81%"}, {"frequency_cm-1": 172, "symmetry": "B1u (∥ c)", "relative_intensity": 6, "raman_active": false, "kinetic_energy": "Sr 57%, O 38%"}, {"frequency_cm-1": 172, "symmetry": "Au", "relative_intensity": null, "raman_active": false, "kinetic_energy": "O 79%, Sr 15%"}, {"frequency_cm-1": 175, "symmetry": "B2g", "relative_intensity": null, "raman_active": true, "kinetic_energy": "O 59%, Sr 38%"}, {"frequency_cm-1": 179, "symmetry": "B3u (∥ a)", "relative_intensity": 5, "raman_active": false, "kinetic_energy": "O 69%, Sr 21%", "motion": "shifts BO₃ groups"}, {"frequency_cm-1": 180, "symmetry": "B2u (∥ b)", "relative_intensity": 2, "raman_active": false, "kinetic_energy": "O 87%", "motion": "turns BO₃ groups"}, {"frequency_cm-1": 181, "symmetry": "B3g", "relative_intensity": null, "raman_active": true, "kinetic_energy": "O 79%"}, {"frequency_cm-1": 187, "symmetry": "Au", "relative_intensity": null, "raman_active": false, "kinetic_energy": "O 67%"}, {"frequency_cm-1": 194, "symmetry": "B2u (∥ b)", "relative_intensity": 0, "raman_active": false, "kinetic_energy": "O 74%"}, {"frequency_cm-1": 194, "symmetry": "B1u (∥ c)", "relative_intensity": 2, "raman_active": false, "kinetic_energy": "O 67%, Sr 17%"}, {"frequency_cm-1": 197, "symmetry": "B3u (∥ a)", "relative_intensity": 7, "raman_active": false, "kinetic_energy": "O 53%, Sr 33%"}, {"frequency_cm-1": 203, "symmetry": "B2u (∥ b)", "relative_intensity": 4, "raman_active": false, "kinetic_energy": "O 61%, Sr 19%"}, {"frequency_cm-1": 207, "symmetry": "B1g", "relative_intensity": null, "raman_active": true, "kinetic_energy": "O 67%, Al 19%"}, {"frequency_cm-1": 208, "symmetry": "B3g", "relative_intensity": null, "raman_active": true, "kinetic_energy": "O 64%, Sr 17%"}, {"frequency_cm-1": 208, "symmetry": "B2g", "relative_intensity": null, "raman_active": true, "kinetic_energy": "O 65%, Al 16%"}, {"frequency_cm-1": 208, "symmetry": "Ag", "relative_intensity": null, "raman_active": true, "kinetic_energy": "O 64%"}, {"frequency_cm-1": 210, "symmetry": "B1g", "relative_intensity": null, "raman_active": true, "kinetic_energy": "O 86%", "motion": "turns BO₃ groups"}, {"frequency_cm-1": 213, "symmetry": "Au", "relative_intensity": null, "raman_active": false, "kinetic_energy": "O 77%"}, {"frequency_cm-1": 227, "symmetry": "B1u (∥ c)", "relative_intensity": 4, "raman_active": false, "kinetic_energy": "O 78%"}, {"frequency_cm-1": 242, "symmetry": "B3g", "relative_intensity": null, "raman_active": true, "kinetic_energy": "O 70%, Al 17%"}, {"frequency_cm-1": 242, "symmetry": "B2g", "relative_intensity": null, "raman_active": true, "kinetic_energy": "O 60%, Al 21%"}, {"frequency_cm-1": 243, "symmetry": "B1g", "relative_intensity": null, "raman_active": true, "kinetic_energy": "O 65%, Al 20%"}, {"frequency_cm-1": 246, "symmetry": "Ag", "relative_intensity": null, "raman_active": true, "kinetic_energy": "O 73%, Al 15%"}, {"frequency_cm-1": 249, "symmetry": "B1g", "relative_intensity": null, "raman_active": true, "kinetic_energy": "O 75%, Al 15%"}, {"frequency_cm-1": 251, "symmetry": "B2g", "relative_intensity": null, "raman_active": true, "kinetic_energy": "O 72%, Al 21%"}, {"frequency_cm-1": 262, "symmetry": "Ag", "relative_intensity": null, "raman_active": true, "kinetic_energy": "O 66%, Al 22%"}, {"frequency_cm-1": 263, "symmetry": "B3u (∥ a)", "relative_intensity": 0, "raman_active": false, "kinetic_energy": "O 79%"}, {"frequency_cm-1": 264, "symmetry": "B3g", "relative_intensity": null, "raman_active": true, "kinetic_energy": "O 65%, Al 30%"}, {"frequency_cm-1": 266, "symmetry": "Au", "relative_intensity": null, "raman_active": false, "kinetic_energy": "O 79%"}, {"frequency_cm-1": 274, "symmetry": "Ag", "relative_intensity": null, "raman_active": true, "kinetic_energy": "O 84%"}, {"frequency_cm-1": 279, "symmetry": "B2u (∥ b)", "relative_intensity": 6, "raman_active": false, "kinetic_energy": "O 78%"}, {"frequency_cm-1": 281, "symmetry": "B3u (∥ a)", "relative_intensity": 0, "raman_active": false, "kinetic_energy": "O 66%, Al 26%"}, {"frequency_cm-1": 285, "symmetry": "Au", "relative_intensity": null, "raman_active": false, "kinetic_energy": "O 68%, Al 27%"}, {"frequency_cm-1": 288, "symmetry": "B1u (∥ c)", "relative_intensity": 3, "raman_active": false, "kinetic_energy": "O 81%"}, {"frequency_cm-1": 297, "symmetry": "B3g", "relative_intensity": null, "raman_active": true, "kinetic_energy": "O 77%"}, {"frequency_cm-1": 309, "symmetry": "B2u (∥ b)", "relative_intensity": 0, "raman_active": false, "kinetic_energy": "O 70%, Al 24%"}, {"frequency_cm-1": 313, "symmetry": "B1u (∥ c)", "relative_intensity": 0, "raman_active": false, "kinetic_energy": "O 68%, Al 25%"}, {"frequency_cm-1": 324, "symmetry": "B2g", "relative_intensity": null, "raman_active": true, "kinetic_energy": "O 84%", "motion": "turns BO₃ groups"}, {"frequency_cm-1": 332, "symmetry": "B3u (∥ a)", "relative_intensity": 7, "raman_active": false, "kinetic_energy": "O 73%, Al 23%"}, {"frequency_cm-1": 335, "symmetry": "Au", "relative_intensity": null, "raman_active": false, "kinetic_energy": "O 80%, Al 16%"}, {"frequency_cm-1": 336, "symmetry": "B1g", "relative_intensity": null, "raman_active": true, "kinetic_energy": "O 87%", "motion": "turns BO₃ groups"}, {"frequency_cm-1": 360, "symmetry": "B2u (∥ b)", "relative_intensity": 1, "raman_active": false, "kinetic_energy": "O 81%, Al 15%"}, {"frequency_cm-1": 361, "symmetry": "B3g", "relative_intensity": null, "raman_active": true, "kinetic_energy": "O 85%"}, {"frequency_cm-1": 362, "symmetry": "Ag", "relative_intensity": null, "raman_active": true, "kinetic_energy": "O 89%"}, {"frequency_cm-1": 368, "symmetry": "B1u (∥ c)", "relative_intensity": 3, "raman_active": false, "kinetic_energy": "O 85%"}, {"frequency_cm-1": 373, "symmetry": "B2g", "relative_intensity": null, "raman_active": true, "kinetic_energy": "O 85%"}, {"frequency_cm-1": 375, "symmetry": "B1g", "relative_intensity": null, "raman_active": true, "kinetic_energy": "O 84%"}, {"frequency_cm-1": 412, "symmetry": "B2g", "relative_intensity": null, "raman_active": true, "kinetic_energy": "O 77%, Al 18%"}, {"frequency_cm-1": 413, "symmetry": "Au", "relative_intensity": null, "raman_active": false, "kinetic_energy": "O 71%, Al 23%"}, {"frequency_cm-1": 414, "symmetry": "B1g", "relative_intensity": null, "raman_active": true, "kinetic_energy": "O 81%"}, {"frequency_cm-1": 420, "symmetry": "B3u (∥ a)", "relative_intensity": 0, "raman_active": false, "kinetic_energy": "O 72%, Al 22%"}, {"frequency_cm-1": 429, "symmetry": "B1u (∥ c)", "relative_intensity": 0, "raman_active": false, "kinetic_energy": "O 79%"}, {"frequency_cm-1": 431, "symmetry": "B2u (∥ b)", "relative_intensity": 2, "raman_active": false, "kinetic_energy": "O 78%"}, {"frequency_cm-1": 433, "symmetry": "Ag", "relative_intensity": null, "raman_active": true, "kinetic_energy": "O 73%, Al 22%"}, {"frequency_cm-1": 435, "symmetry": "B3g", "relative_intensity": null, "raman_active": true, "kinetic_energy": "O 73%, Al 21%"}, {"frequency_cm-1": 440, "symmetry": "B2g", "relative_intensity": null, "raman_active": true, "kinetic_energy": "O 61%, Al 31%"}, {"frequency_cm-1": 443, "symmetry": "B1g", "relative_intensity": null, "raman_active": true, "kinetic_energy": "O 55%, Al 37%"}, {"frequency_cm-1": 476, "symmetry": "B3u (∥ a)", "relative_intensity": 1, "raman_active": false, "kinetic_energy": "O 74%, Al 19%"}, {"frequency_cm-1": 476, "symmetry": "Au", "relative_intensity": null, "raman_active": false, "kinetic_energy": "O 73%, Al 20%"}, {"frequency_cm-1": 497, "symmetry": "B2u (∥ b)", "relative_intensity": 4, "raman_active": false, "kinetic_energy": "O 51%, Al 46%"}, {"frequency_cm-1": 503, "symmetry": "B1u (∥ c)", "relative_intensity": 2, "raman_active": false, "kinetic_energy": "O 54%, Al 43%"}, {"frequency_cm-1": 505, "symmetry": "Ag", "relative_intensity": null, "raman_active": true, "kinetic_energy": "O 67%, Al 31%"}, {"frequency_cm-1": 507, "symmetry": "Au", "relative_intensity": null, "raman_active": false, "kinetic_energy": "O 55%, Al 43%"}, {"frequency_cm-1": 507, "symmetry": "B3g", "relative_intensity": null, "raman_active": true, "kinetic_energy": "O 66%, Al 31%"}, {"frequency_cm-1": 507, "symmetry": "B3u (∥ a)", "relative_intensity": 36, "raman_active": false, "kinetic_energy": "O 55%, Al 43%"}, {"frequency_cm-1": 523, "symmetry": "B1g", "relative_intensity": null, "raman_active": true, "kinetic_energy": "O 49%, Al 45%"}, {"frequency_cm-1": 526, "symmetry": "B2g", "relative_intensity": null, "raman_active": true, "kinetic_energy": "O 49%, Al 45%"}, {"frequency_cm-1": 592, "symmetry": "Ag", "relative_intensity": null, "raman_active": true, "kinetic_energy": "O 80%", "motion": "bends BO₃ groups"}, {"frequency_cm-1": 593, "symmetry": "B3g", "relative_intensity": null, "raman_active": true, "kinetic_energy": "O 77%"}, {"frequency_cm-1": 599, "symmetry": "B2u (∥ b)", "relative_intensity": 20, "raman_active": false, "kinetic_energy": "O 66%, Al 29%"}, {"frequency_cm-1": 629, "symmetry": "B1u (∥ c)", "relative_intensity": 0, "raman_active": false, "kinetic_energy": "O 72%, Al 18%"}, {"frequency_cm-1": 631, "symmetry": "B3u (∥ a)", "relative_intensity": 2, "raman_active": false, "kinetic_energy": "O 82%", "motion": "bends BO₃ groups"}, {"frequency_cm-1": 636, "symmetry": "B2u (∥ b)", "relative_intensity": 2, "raman_active": false, "kinetic_energy": "O 80%", "motion": "bends BO₃ groups"}, {"frequency_cm-1": 637, "symmetry": "Au", "relative_intensity": null, "raman_active": false, "kinetic_energy": "O 81%", "motion": "bends BO₃ groups"}, {"frequency_cm-1": 638, "symmetry": "B2g", "relative_intensity": null, "raman_active": true, "kinetic_energy": "O 75%, B 15%", "motion": "bends BO₃ groups"}, {"frequency_cm-1": 639, "symmetry": "B1g", "relative_intensity": null, "raman_active": true, "kinetic_energy": "O 75%", "motion": "bends BO₃ groups"}, {"frequency_cm-1": 640, "symmetry": "B1u (∥ c)", "relative_intensity": 2, "raman_active": false, "kinetic_energy": "O 76%, Al 15%", "motion": "bends BO₃ groups"}, {"frequency_cm-1": 673, "symmetry": "B3g", "relative_intensity": null, "raman_active": true, "kinetic_energy": "O 60%, Al 38%", "motion": "stretches Al–O"}, {"frequency_cm-1": 695, "symmetry": "Ag", "relative_intensity": null, "raman_active": true, "kinetic_energy": "O 57%, Al 40%", "motion": "stretches Al–O"}, {"frequency_cm-1": 706, "symmetry": "Au", "relative_intensity": null, "raman_active": false, "kinetic_energy": "O 53%, B 30%, Al 17%", "motion": "bends BO₃ groups"}, {"frequency_cm-1": 707, "symmetry": "B3u (∥ a)", "relative_intensity": 0, "raman_active": false, "kinetic_energy": "O 51%, B 32%, Al 17%", "motion": "bends BO₃ groups"}, {"frequency_cm-1": 709, "symmetry": "B2g", "relative_intensity": null, "raman_active": true, "kinetic_energy": "O 49%, Al 45%", "motion": "stretches Al–O"}, {"frequency_cm-1": 712, "symmetry": "B1g", "relative_intensity": null, "raman_active": true, "kinetic_energy": "O 60%, Al 30%", "motion": "stretches Al–O"}, {"frequency_cm-1": 717, "symmetry": "B3u (∥ a)", "relative_intensity": 12, "raman_active": false, "kinetic_energy": "Al 63%, O 35%", "motion": "stretches Al–O"}, {"frequency_cm-1": 718, "symmetry": "Ag", "relative_intensity": null, "raman_active": true, "kinetic_energy": "O 54%, B 31%", "motion": "bends BO₃ groups"}, {"frequency_cm-1": 719, "symmetry": "B3g", "relative_intensity": null, "raman_active": true, "kinetic_energy": "O 55%, B 32%", "motion": "bends BO₃ groups"}, {"frequency_cm-1": 723, "symmetry": "Au", "relative_intensity": null, "raman_active": false, "kinetic_energy": "Al 63%, O 31%", "motion": "stretches Al–O"}, {"frequency_cm-1": 724, "symmetry": "B1g", "relative_intensity": null, "raman_active": true, "kinetic_energy": "Al 46%, O 42%", "motion": "stretches Al–O"}, {"frequency_cm-1": 727, "symmetry": "B2u (∥ b)", "relative_intensity": 4, "raman_active": false, "kinetic_energy": "B 55%, O 33%", "motion": "bends BO₃ groups"}, {"frequency_cm-1": 730, "symmetry": "B2g", "relative_intensity": null, "raman_active": true, "kinetic_energy": "O 59%, Al 32%", "motion": "stretches Al–O"}, {"frequency_cm-1": 732, "symmetry": "B1u (∥ c)", "relative_intensity": 13, "raman_active": false, "kinetic_energy": "B 66%, O 23%", "motion": "bends BO₃ groups"}, {"frequency_cm-1": 759, "symmetry": "B3g", "relative_intensity": null, "raman_active": true, "kinetic_energy": "B 58%, O 36%", "motion": "bends BO₃ groups"}, {"frequency_cm-1": 759, "symmetry": "Ag", "relative_intensity": null, "raman_active": true, "kinetic_energy": "B 58%, O 36%", "motion": "bends BO₃ groups"}, {"frequency_cm-1": 762, "symmetry": "B2g", "relative_intensity": null, "raman_active": true, "kinetic_energy": "B 65%, O 33%", "motion": "bends BO₃ groups"}, {"frequency_cm-1": 763, "symmetry": "B1g", "relative_intensity": null, "raman_active": true, "kinetic_energy": "B 59%, O 36%", "motion": "bends BO₃ groups"}, {"frequency_cm-1": 765, "symmetry": "B3u (∥ a)", "relative_intensity": 7, "raman_active": false, "kinetic_energy": "B 55%, O 36%", "motion": "bends BO₃ groups"}, {"frequency_cm-1": 765, "symmetry": "Au", "relative_intensity": null, "raman_active": false, "kinetic_energy": "B 53%, O 36%", "motion": "bends BO₃ groups"}, {"frequency_cm-1": 775, "symmetry": "B2u (∥ b)", "relative_intensity": 10, "raman_active": false, "kinetic_energy": "O 50%, B 36%", "motion": "bends BO₃ groups"}, {"frequency_cm-1": 794, "symmetry": "B1u (∥ c)", "relative_intensity": 3, "raman_active": false, "kinetic_energy": "O 53%, Al 25%, B 22%", "motion": "bends BO₃ groups"}, {"frequency_cm-1": 797, "symmetry": "B3u (∥ a)", "relative_intensity": 9, "raman_active": false, "kinetic_energy": "O 85%", "motion": "stretches Al–O"}, {"frequency_cm-1": 797, "symmetry": "B2g", "relative_intensity": null, "raman_active": true, "kinetic_energy": "O 78%, Al 21%", "motion": "stretches Al–O"}, {"frequency_cm-1": 797, "symmetry": "B1g", "relative_intensity": null, "raman_active": true, "kinetic_energy": "O 79%, Al 19%", "motion": "stretches Al–O"}, {"frequency_cm-1": 797, "symmetry": "Au", "relative_intensity": null, "raman_active": false, "kinetic_energy": "O 86%", "motion": "stretches Al–O"}, {"frequency_cm-1": 824, "symmetry": "B3g", "relative_intensity": null, "raman_active": true, "kinetic_energy": "O 65%, Al 35%", "motion": "stretches Al–O"}, {"frequency_cm-1": 824, "symmetry": "Ag", "relative_intensity": null, "raman_active": true, "kinetic_energy": "O 65%, Al 35%", "motion": "stretches Al–O"}, {"frequency_cm-1": 824, "symmetry": "B2u (∥ b)", "relative_intensity": 0, "raman_active": false, "kinetic_energy": "O 65%, Al 35%", "motion": "stretches Al–O"}, {"frequency_cm-1": 824, "symmetry": "B1u (∥ c)", "relative_intensity": 47, "raman_active": false, "kinetic_energy": "O 65%, Al 35%", "motion": "stretches Al–O"}, {"frequency_cm-1": 997, "symmetry": "B2u (∥ b)", "relative_intensity": 1, "raman_active": false, "kinetic_energy": "O 94%", "motion": "stretches B–O symmetrically"}, {"frequency_cm-1": 998, "symmetry": "B1u (∥ c)", "relative_intensity": 0, "raman_active": false, "kinetic_energy": "O 94%", "motion": "stretches B–O symmetrically"}, {"frequency_cm-1": 1005, "symmetry": "Ag", "relative_intensity": null, "raman_active": true, "kinetic_energy": "O 95%", "motion": "stretches B–O symmetrically"}, {"frequency_cm-1": 1005, "symmetry": "B3u (∥ a)", "relative_intensity": 0, "raman_active": false, "kinetic_energy": "O 97%", "motion": "stretches B–O symmetrically"}, {"frequency_cm-1": 1006, "symmetry": "B2g", "relative_intensity": null, "raman_active": true, "kinetic_energy": "O 94%", "motion": "stretches B–O symmetrically"}, {"frequency_cm-1": 1007, "symmetry": "B3g", "relative_intensity": null, "raman_active": true, "kinetic_energy": "O 96%", "motion": "stretches B–O symmetrically"}, {"frequency_cm-1": 1007, "symmetry": "B1g", "relative_intensity": null, "raman_active": true, "kinetic_energy": "O 94%", "motion": "stretches B–O symmetrically"}, {"frequency_cm-1": 1007, "symmetry": "Au", "relative_intensity": null, "raman_active": false, "kinetic_energy": "O 97%", "motion": "stretches B–O symmetrically"}, {"frequency_cm-1": 1245, "symmetry": "Au", "relative_intensity": null, "raman_active": false, "kinetic_energy": "B 73%, O 27%", "motion": "stretches B–O antisymmetrically"}, {"frequency_cm-1": 1248, "symmetry": "B3u (∥ a)", "relative_intensity": 63, "raman_active": false, "kinetic_energy": "B 73%, O 27%", "motion": "stretches B–O antisymmetrically"}, {"frequency_cm-1": 1257, "symmetry": "B1g", "relative_intensity": null, "raman_active": true, "kinetic_energy": "B 71%, O 29%", "motion": "stretches B–O antisymmetrically"}, {"frequency_cm-1": 1257, "symmetry": "Ag", "relative_intensity": null, "raman_active": true, "kinetic_energy": "B 72%, O 28%", "motion": "stretches B–O antisymmetrically"}, {"frequency_cm-1": 1259, "symmetry": "B3g", "relative_intensity": null, "raman_active": true, "kinetic_energy": "B 72%, O 28%", "motion": "stretches B–O antisymmetrically"}, {"frequency_cm-1": 1270, "symmetry": "B2u (∥ b)", "relative_intensity": 100, "raman_active": false, "kinetic_energy": "B 72%, O 28%", "motion": "stretches B–O antisymmetrically"}, {"frequency_cm-1": 1271, "symmetry": "B2g", "relative_intensity": null, "raman_active": true, "kinetic_energy": "B 71%, O 29%", "motion": "stretches B–O antisymmetrically"}, {"frequency_cm-1": 1323, "symmetry": "B1u (∥ c)", "relative_intensity": 23, "raman_active": false, "kinetic_energy": "B 68%, O 32%", "motion": "stretches B–O antisymmetrically"}, {"frequency_cm-1": 1324, "symmetry": "Au", "relative_intensity": null, "raman_active": false, "kinetic_energy": "B 71%, O 29%", "motion": "stretches B–O antisymmetrically"}, {"frequency_cm-1": 1336, "symmetry": "B3u (∥ a)", "relative_intensity": 45, "raman_active": false, "kinetic_energy": "B 71%, O 29%", "motion": "stretches B–O antisymmetrically"}, {"frequency_cm-1": 1355, "symmetry": "B2g", "relative_intensity": null, "raman_active": true, "kinetic_energy": "B 71%, O 29%", "motion": "stretches B–O antisymmetrically"}, {"frequency_cm-1": 1362, "symmetry": "B1g", "relative_intensity": null, "raman_active": true, "kinetic_energy": "B 70%, O 30%", "motion": "stretches B–O antisymmetrically"}, {"frequency_cm-1": 1366, "symmetry": "B2u (∥ b)", "relative_intensity": 16, "raman_active": false, "kinetic_energy": "B 68%, O 32%", "motion": "stretches B–O antisymmetrically"}, {"frequency_cm-1": 1381, "symmetry": "Ag", "relative_intensity": null, "raman_active": true, "kinetic_energy": "B 71%, O 29%", "motion": "stretches B–O antisymmetrically"}, {"frequency_cm-1": 1382, "symmetry": "B3g", "relative_intensity": null, "raman_active": true, "kinetic_energy": "B 70%, O 30%", "motion": "stretches B–O antisymmetrically"}, {"frequency_cm-1": 1408, "symmetry": "B1u (∥ c)", "relative_intensity": 3, "raman_active": false, "kinetic_energy": "B 69%, O 31%", "motion": "stretches B–O antisymmetrically"}]}, "ground_state": {"method": "r²SCAN", "program": "dft", "energy_above_hull_meV_per_atom": 70, "magnetic_order": "none"}, "notes_on_the_results": {"notes": ["The Born charges, as means over directions and each element's atoms, are 2.46 for Sr, 2.57 for Al, 2.01 for B and −1.76 for O. A line's dipole needn't follow from the mean Born charges, since their principal values run from 0.65 to 2.87 for B and from −2.78 to −1.10 for O.", "The remaining notes are on the crystal's structure and ground state.", "The crystal's relaxation moved far from the starting structure.", "Another structure of this formula, one from OQMD in space group Pccn too but with its atoms arranged differently, lies 69 meV per atom below the crystal."]}, "run_times": {"this_property": ["r²SCAN DFPT Γ-point phonons, permittivity and Born charges with their ground state (56 atoms, 12 k-points, further k-points of its own for the field's response): 3.7 min on 16 vCPUs (AMD EPYC)."]}}